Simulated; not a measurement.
{"formula": "Sr2ZnGe2OS6", "space_group": "P-42_1m", "property": "Bader charges", "method": {"name": "r²SCAN, with Bader's analysis of the density", "program": "our DFT code", "known_error": "In our tests on over 100 crystals, our DFT code's and VASP's mean charges of an element differed by 0.01 e in the median, and by about 0.3 e at most, in perchlorates, where our DFT code's match a calculation with all the electrons."}, "notes": ["Sites are numbered by element in the order of the structure's list, and are given only where an element's atoms differ by 0.05 e or more.", "A Bader charge is not an oxidation state: in a salt it's usually smaller, and in an alloy it also counts how the atoms share the space.", "Our own script averages the atoms' charges, and gives any maximum of the density on a bond between two like atoms of a non-metal or metalloid to those atoms.", "The remaining notes are on the crystal's structure and ground state.", "The gap in r²SCAN is typically 20 to 30% too narrow, by our tests."], "structure": {"cell": {"a": 9.443, "c": 6.205}, "sites": [["Sr", "4e", 0.1584, 0.6584, 0.4998], ["Zn", "2a", 0, 0, 0], ["Ge", "4e", 0.3735, 0.8735, 0.0768], ["O", "2c", 0, 0.5, 0.8047], ["S", "4e", 0.3658, 0.8658, 0.7306], ["S", "8f", 0.0625, 0.1759, 0.7568]], "relaxed_in": "r²SCAN", "starting_structure": "a measured one from the Crystallography Open Database"}, "values": {"mean_charges_e": {"Sr": 1.59, "Zn": 0.99, "Ge": 1.66, "O": -1.33, "S": -1.03}, "charges_of_unlike_sites_e": {"S1": -1.06, "S2": -1.01}, "mean_basin_volumes_Å3": {"Sr": 18.9, "Zn": 12.8, "Ge": 12.2, "O": 15.8, "S": 30.8}}, "ground_state": {"method": "r²SCAN", "program": "our DFT code", "energy_above_hull_meV_per_atom": 0, "magnetic_order": "none"}, "run_times": {"this_property": ["Our DFT code, r²SCAN single point with Bader charges (24 atoms, 72 k-points): 39 s on 4 vCPUs (AMD EPYC)."]}}